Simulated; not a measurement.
{"formula": "NaLiCaCl4", "space_group": "Imma", "property": "refractive index and optical absorption", "method": {"name": "r²SCAN+rVV10 by independent particles, moved to HSE06's gap, without excitons, local fields, phonons or spin–orbit coupling", "program": "dft", "known_error": "In our tests on 54 crystals with direct gaps over 1.2 eV, it missed the refractive index measured below the gap by 3% on average, while Abbe numbers were about a quarter too high, and absorption near the edge was often only half the measured."}, "notes": ["The onsets rest on HSE06's gap, which is too narrow in such halides, and leave out excitons, which lower a real edge and so take back part of that error. In our tests on five, that gap lay from 1.5 eV under the measured edge of absorption to 0.3 above it.", "The remaining notes are on the crystal's structure and ground state.", "The gap of a halide in r²SCAN+rVV10 is typically 25 to 35% too narrow, by our tests."], "structure": {"cell": {"a": 7.644, "b": 7.973, "c": 11}, "sites": [["Na", "4c", 0.25, 0.25, 0.25], ["Li", "4e", 0, 0.25, 0.6388], ["Ca", "4a", 0, 0, 0], ["Cl", "8h", 0, 0.0027, 0.2456], ["Cl", "8i", 0.2457, 0.25, 0.9984]], "relaxed_in": "r²SCAN+rVV10", "starting_structure": "a calculated one from the Alexandria database"}, "values": {"refractive_index_at_long_wavelengths": 1.62, "electronic_permittivity": 2.62, "refractive_index_at_589_nm": 1.64, "refractive_index_at_589_nm_by_polarisation": {"along a": 1.63, "along b": 1.64, "along c": 1.64}, "birefringence_at_long_wavelengths": 0.011, "birefringence_at_589_nm": 0.011, "abbe_number": 50, "onset_of_direct_absorption_at_1_per_μm_eV": 7.12, "onset_above_band_gap_eV": 0.22, "onset_of_direct_absorption_at_10_per_μm_eV": 7.69, "direct_absorption_at_589_nm_per_μm": 0, "efficiency_of_an_ideal_solar_cell_0.5_μm_thick_by_direct_absorption_percent": 0.0}, "ground_state": {"method": "r²SCAN+rVV10", "program": "dft", "energy_above_hull_meV_per_atom": 24, "magnetic_order": "none"}, "notes_on_the_results": {"notes": ["Every transition is moved up by 0.87 eV, which makes the least direct gap 6.90 eV, as in HSE06. That is also its band gap.", "The transition across r²SCAN+rVV10's least direct gap, at Γ, is weak: its Kane energy 2|p|²/m is 0.14 eV, as a mean over polarisations (0.42 along a, 0.00 along b and 0.00 along c). The first transition at that point whose mean Kane energy is 1 eV or more lies 0.14 eV higher.", "Some polarisation reaches 1 per μm at 7.05 eV, and at 7.33 eV all of them do, a spread of 0.28 eV. By axis, it is first reached at 7.05 eV along a, 7.33 eV along b and 7.26 eV along c.", "Up to 14 eV, the mean ε₂, smoothed by 0.1 eV, has peaks of 3.7 at 8.4 eV, 4.9 at 10.0 eV and 3.5 at 13.5 eV."]}, "run_times": {"this_property": ["HSE06 single point with band energies (14 atoms, 16 k-points, bands at 3 k-points): 11 s on 16 vCPUs (Intel Xeon).", "r²SCAN+rVV10 single point with independent-particle optics (14 atoms, 48 k-points, 12-point k-mesh for the optics, 127 bands, k·p interpolation between the k-points): 1.8 min on 4 vCPUs (Intel Xeon).", "r²SCAN+rVV10 single point with independent-particle optics (14 atoms, 48 k-points, 1 k-point for the optics, 50 empty bands): 34 s on 4 vCPUs (Intel Xeon).", "Together these used 12 vCPU-minutes."]}}